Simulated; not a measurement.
{"formula": "Ni2TiGa", "space_group": "Fm-3m", "property": "phonon spectrum", "method": {"name": "harmonic phonons by finite displacements in r²SCAN", "program": "The DFT code for the forces and phonopy 4.13 for the interpolation, with our own scripts for the force constants and sums", "known_error": "In our tests on crystals that r²SCAN makes metals without moments, the entropy at 298 K was typically 2% from the measured one and at worst 13% too low (13 crystals), the highest optical frequency at Γ, without any longitudinal shift, typically 4% and at worst 14% (14), and the zone's boundary wasn't tested."}, "notes": ["The force constants are from frozen waves at 6 distinct wavevectors, on a superlattice that is at least 11 Å across.", "The electrons are smeared by 0.15 eV, which weakens any anomaly that comes from the Fermi surface.", "The sums over the modes are given whether or not the crystal survives to each temperature, and leave out anharmonicity, thermal expansion and the electrons' part.", "The k-points can move a metal's low modes far: in our tests a denser mesh raised one by half in one metal, and made a large imaginary one real in another.", "An instability that the Fermi surface causes between the calculated wavevectors could be missed, as could a weak one to a uniform strain.", "The Debye temperature is that of a Debye spectrum with the same mean frequency, and can lie far from the usual one, which rests on the sound waves.", "The dispersion's lines are in the reciprocal axes of the conventional cell, and run from Γ up to the wave that doubles the primitive cell. A point with * is interpolated, which is least sure for the lowest branches, and can make a real mode imaginary."], "values": {"has_imaginary_modes": false, "highest_frequency_cm-1": 278, "optical_frequencies_at_gamma_cm-1": [111, 111, 111, 214, 214, 214, 259, 259, 259], "frequencies_at_zone_boundary_cm-1": {"L": [88, 88, 93, 93, 150, 152, 212, 215, 215, 251, 251, 272], "X": [93, 93, 150, 159, 159, 161, 178, 181, 181, 271, 271, 276]}, "dispersion_cm-1": {"(ζ, 0, 0)": {"ζ = 0": [0, 0, 0, 111, 111, 111, 214, 214, 214, 259, 259, 259], "ζ = 1/4*": [50, 50, 70, 109, 109, 121, 211, 214, 214, 257, 259, 259], "ζ = 1/2": [94, 94, 105, 105, 127, 138, 197, 211, 211, 260, 262, 262], "ζ = 3/4*": [96, 96, 136, 136, 148, 161, 177, 197, 197, 268, 268, 270], "ζ = 1": [93, 93, 150, 159, 159, 161, 178, 181, 181, 271, 271, 276]}, "(ζ, ζ, 0)": {"ζ = 0": [0, 0, 0, 111, 111, 111, 214, 214, 214, 259, 259, 259], "ζ = 1/4*": [9, 71, 106, 115, 117, 119, 211, 213, 213, 255, 259, 260], "ζ = 1/2": [31, 106, 118, 129, 134, 168, 195, 206, 208, 255, 264, 268], "ζ = 3/4*": [73, 126, 133, 139, 149, 157, 169, 190, 214, 266, 270, 277], "ζ = 1": [93, 93, 150, 159, 159, 161, 178, 181, 181, 271, 271, 276]}, "(ζ, ζ, ζ)": {"ζ = 0": [0, 0, 0, 111, 111, 111, 214, 214, 214, 259, 259, 259], "ζ = 1/8*": [26, 26, 78, 112, 113, 113, 213, 214, 214, 258, 258, 260], "ζ = 1/4*": [51, 51, 113, 113, 116, 144, 206, 214, 214, 254, 254, 263], "ζ = 3/8*": [72, 72, 105, 105, 129, 172, 201, 215, 215, 252, 252, 269], "ζ = 1/2": [88, 88, 93, 93, 150, 152, 212, 215, 215, 251, 251, 272]}}, "density_of_states": {"bin_width_cm-1": 20, "percent_of_modes": [0, 1, 2, 3, 7, 12, 10, 10, 7, 8, 14, 1, 8, 17]}, "mean_frequency_cm-1": 175, "mean_frequency_by_element_cm-1": {"Ni": 143, "Ti": 236, "Ga": 178}, "debye_temperature_of_the_mean_frequency_K": 336, "widest_gap_cm-1": 22, "branch_groups": [{"branches": 9, "range_cm-1": [0, 229], "kinetic_energy_percent": {"Ni": 62, "Ga": 30}}, {"branches": 3, "range_cm-1": [251, 278], "kinetic_energy_percent": {"Ti": 76, "Ni": 14, "Ga": 10}}], "zero_point_energy_meV_per_atom": 32.5, "vibrational_free_energy_meV_per_atom": {"50 K": 32, "100 K": 29, "200 K": 11, "298 K": -17, "600 K": -147, "1000 K": -379}, "vibrational_entropy_J_per_K_mol_atoms": {"50 K": 2.8, "100 K": 10.2, "200 K": 23.2, "298 K": 32.2, "600 K": 49.0, "1000 K": 61.6}, "isochoric_heat_capacity_J_per_K_mol_atoms": {"50 K": 6.3, "100 K": 15.2, "200 K": 21.6, "298 K": 23.3, "600 K": 24.5, "1000 K": 24.8}, "isochoric_specific_heat_at_298_K_J_per_g_K": 0.397, "mean_on_site_force_constant_N_per_m": {"Ni": 80, "Ti": 166, "Ga": 143}, "rms_displacement_along_one_axis_at_298_K_Å": {"Ni": 0.108, "Ti": 0.083, "Ga": 0.088}, "rms_displacement_along_one_axis_at_0_K_Å": {"Ni": 0.049, "Ti": 0.042, "Ga": 0.041}}, "structure": {"cell": {"a": 5.833}, "sites": [["Ni", "8c", 0.25, 0.25, 0.25], ["Ti", "4a", 0, 0, 0], ["Ga", "4b", 0.5, 0.5, 0.5]], "relaxed_in": "r²SCAN", "starting_structure": "a measured one from the Crystallography Open Database"}, "ground_state": {"method": "r²SCAN", "program": "dft", "energy_above_hull_meV_per_atom": 0, "magnetic_order": "none"}, "notes_on_the_results": {"notes": ["The zone's boundary is listed only where a wave doubles the cell. The softest mode there has 67% of its kinetic energy on Ni and 33% on Ga, and moves the atoms mostly across the wavevector."]}, "run_times": {"this_property": ["r²SCAN single point (4 atoms, 3,456 k-points): 10 s on 4 vCPUs (AMD EPYC).", "r²SCAN single point, 11 runs: from 21 s (4 atoms, 3,456 k-points) to 2.4 min (16 atoms, 864 k-points) on 16 vCPUs (AMD EPYC), summing to 15 min.", "phonopy, phonon spectrum and thermal properties from given force constants (4 atoms): 2 s on 4 vCPUs (AMD EPYC).", "phonopy, phonon density of states from given force constants (4 atoms): 2 s on 4 vCPUs (AMD EPYC).", "phonopy, phonon dispersion from given force constants (4 atoms): 2 s on 4 vCPUs (AMD EPYC).", "Together these used 4.0 vCPU-hours."]}}